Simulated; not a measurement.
{"formula": "Ba3GeO", "space_group": "Pnma", "property": "lattice thermal conductivity", "of": {"temperature_K": 300}, "method": {"name": "the phonons' Boltzmann equation with three-phonon, four-phonon and isotope scattering, and wave-like tunnelling between branches, on forces from r²SCAN+rVV10", "program": "The DFT code, phono3py 4.13 and FourPhonon 1.3, with our own scripts for the force constants", "known_error": "In our test of r²SCAN near 300 K on 7 crystals with such strongly damped phonons, it was typically a factor of 1.4 from the measured value, and mostly too low."}, "notes": ["The crystal is taken as perfectly ordered, and any mixing of its elements on one kind of site, as in a solid solution, would usually lower the conductivity, and greatly if their masses differ widely.", "The conductivity is a mean over directions, for the perfect lattice as it is at 0 K, whether or not that survives to this temperature.", "The force constants were fitted to the forces in 70 randomly displaced supercells, with Born charges found by perturbation theory with r²SCAN.", "The strongest bonds set the cubic forces' share, which says little of a loosely held atom.", "The carriers' medians are weighted by the heat that each mode carries, and that of the free path needn't be the product of the other two. These medians follow whichever modes still carry the heat, so more scattering can raise them.", "Branches are counted from the lowest at each wavevector.", "The phonons' mesh has 405 wavevectors, and a listed mode's share of the heat is that of all its equivalent wavevectors together. The modes nearest Γ also stand for the longer waves that the mesh misses, so their shares, and those of the lowest frequencies, depend on the mesh.", "Tunnelling between branches is in the conductivity, and is left out of the shares of the heat and of the medians. Tunnelling isn't calculated again for any figure in grains, with one isotope or without four-phonon scattering.", "The grains' walls are taken to scatter every phonon.", "Wavevectors q are in the reciprocal axes of the conventional cell."], "caution": "Some of these results are doubtful; see the notes after them.", "structure": {"cell": {"a": 7.58, "b": 10.705, "c": 7.511}, "sites": [["Ba", "4c", 0.0148, 0.25, 0.073], ["Ba", "8d", 0.217, 0.0379, 0.7162], ["Ge", "4c", 0.4706, 0.25, 0.9902], ["O", "4a", 0, 0, 0]], "relaxed_in": "r²SCAN+rVV10", "starting_structure": "a calculated one from the Materials Project"}, "values": {"conductivity_W_per_m_K": 1.2, "conductivity_by_axis_W_per_m_K": {"a": 1.1, "b": 1.2, "c": 1.2}, "isotopically_pure_conductivity_W_per_m_K": 1.2, "conductivity_in_100_nm_grains_W_per_m_K": 0.99, "lattice_thermal_diffusivity_mm2_per_s": 0.92, "isochoric_heat_capacity_MJ_per_m3_K": 1.31, "heat_carriers": {"median_free_path_nm": 9.3, "median_speed_km_per_s": 1.7, "median_lifetime_ps": 6.4, "percent_of_heat_capacity_that_carries_half_the_heat": 1.5}, "frequency_below_which_heat_is_carried_cm-1": {"50%": 33, "90%": 211}, "percent_of_heat_by_frequency_cm-1": {"0 to 25": 37, "25 to 50": 26, "50 to 75": 14, "75 to 100": 6, "100 to 125": 3, "125 to 150": 2, "150 to 175": 0, "175 to 200": 1, "200 to 225": 3, "225 to 250": 6, "over 250": 4}, "percent_of_heat_by_branch": {"1": 19, "2": 20, "3": 13, "4": 1, "5": 1, "6": 2, "7 to 60": 43}, "modes_that_carry_the_most_heat": [{"branch": 3, "at": "q = (0, 0, 1/9)", "equivalent_wavevectors": 2, "frequency_cm-1": 18, "speed_km_per_s": 3.5, "lifetime_ps": 39, "percent_of_heat": 2.7}, {"branch": 1, "at": "q = (1/9, 1/5, 1/9)", "equivalent_wavevectors": 8, "frequency_cm-1": 18, "speed_km_per_s": 1.8, "lifetime_ps": 40, "percent_of_heat": 2.7}, {"branch": 1, "at": "q = (0, 0, 1/9)", "equivalent_wavevectors": 2, "frequency_cm-1": 10, "speed_km_per_s": 2.0, "lifetime_ps": 120, "percent_of_heat": 2.6}, {"branch": 2, "at": "q = (1/9, 0, 0)", "equivalent_wavevectors": 2, "frequency_cm-1": 10, "speed_km_per_s": 2.1, "lifetime_ps": 92, "percent_of_heat": 2.3}, {"branch": 2, "at": "q = (1/9, 0, 1/9)", "equivalent_wavevectors": 4, "frequency_cm-1": 14, "speed_km_per_s": 1.9, "lifetime_ps": 58, "percent_of_heat": 2.3}, {"branch": 1, "at": "q = (1/9, 0, 1/9)", "equivalent_wavevectors": 4, "frequency_cm-1": 13, "speed_km_per_s": 1.7, "lifetime_ps": 70, "percent_of_heat": 2.2}, {"branch": 2, "at": "q = (0, 1/5, 0)", "equivalent_wavevectors": 2, "frequency_cm-1": 13, "speed_km_per_s": 2.0, "lifetime_ps": 66, "percent_of_heat": 2.1}, {"branch": 1, "at": "q = (0, 1/5, 0)", "equivalent_wavevectors": 2, "frequency_cm-1": 12, "speed_km_per_s": 1.9, "lifetime_ps": 70, "percent_of_heat": 2.0}], "heat_capacity_weighted_anharmonic_linewidth_percent_of_frequency": 5.2, "cubic_forces_at_classical_thermal_displacements_percent_of_harmonic": 20, "four_phonon_percent_of_heat_carrying_phonons_scattering": 11, "tunnelling_percent_of_conductivity": 20}, "measured": ["Measured: thermal conductivity 0.77 W/(m K) (polycrystal, 80.4% dense, 300 K, less the electrons' part, laser flash)."], "ground_state": {"method": "r²SCAN+rVV10", "program": "dft", "energy_above_hull_meV_per_atom": 0, "magnetic_order": "none"}, "notes_on_the_results": {"notes": ["The conductivity would be 11% higher without four-phonon scattering, and 1% lower in the relaxation-time approximation.", "Our own correction for the longest sound waves, which phono3py's mesh samples poorly, gives 10% of the conductivity.", "At 300 K its phonons are strongly damped. Heat then also shifts their frequencies, which is left out, and can change the value by a third or more.", "A separate calculation of its harmonic spectrum, by frozen waves, found no imaginary mode at its own wavevectors.", "The remaining notes are on the crystal's structure and ground state.", "In r²SCAN+rVV10, a gap as narrow as this crystal's is often half the real one, or less."]}, "run_times": {"this_property": ["Drawing of randomly displaced supercells: 1 s on 4 vCPUs (Intel Xeon).", "r²SCAN+rVV10 single point, 74 runs: from 26 s (60 atoms, 12 k-points) to 3.3 min (100 atoms, 16 k-points) on 16 vCPUs, summing to 84 min.", "r²SCAN DFPT permittivity and Born charges with their ground state (20 atoms, 72 k-points, 486-point k-mesh for the density and further k-points of its own for the field's response): 10 s on one H100 GPU.", "phono3py and FourPhonon, phonon Boltzmann transport with three-phonon scattering and randomly sampled four-phonon processes, after a fit of force constants to given forces (20 atoms, 405 three-phonon q-points): 4.5 min on 16 vCPUs (AMD EPYC).", "Together these used 24 vCPU-hours and 10 s of an H100."]}}